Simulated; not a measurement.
{"formula": "GdB6", "space_group": "Pm-3m", "property": "the elastic constants, and the bulk, shear and Young's moduli", "method": {"name": "small strains, starting from the crystal as relaxed in BLYP", "program": "our DFT code", "run_in": "BLYP", "as_run": ["Our DFT code strained the relaxed crystal, in BLYP."], "in_general": "The cell is strained slightly along each independent direction, its atoms are relaxed, and the elastic constants are read from the stresses, in the ground state's own method and magnetic order. The moduli are Hill's means for a dense polycrystal at 0 K. They say how a perfect crystal gives at first, and nothing of when it yields or breaks. Our DFT code, VASP or ABINIT gives the forces and stresses, and our own scripts fit the constants to them. Outside our DFT code they also relax the atoms, and they correct VASP's stress for its cutoff."}, "notes": ["Our DFT code strained the relaxed crystal, in BLYP."], "caution": "Some of these results are doubtful; see the notes after them.", "values": {"bulk_modulus_in_GPa": 160, "shear_modulus_in_GPa": 97, "Young's_modulus_in_GPa": 242}, "structure": {"cell": {"a": 4.141}, "sites": [["Gd", "1a", 0, 0, 0], ["B", "6f", 0.1995, 0.5, 0.5]], "relaxed_in": "BLYP", "starting_structure": "a measured one from the Crystallography Open Database"}, "notes_on_the_results": {"notes": ["Elastic constants in GPa (atoms relaxed under strains of about 2%, averaged over magnetic domains): C₁₁ = 440, C₁₂ = 20.3, C₄₄ = 54.5.", "A polycrystal, by Hill's mean: bulk modulus 160 GPa, shear modulus 97.0 GPa, Young's modulus 242 GPa, Poisson's ratio 0.25. The crystal is so anisotropic that the mean is only a rough guide, since Reuss's and Voigt's bounds put the shear modulus between 77.4 and 117 GPa."]}, "run_times": {"this_calculation": ["Our DFT code, BLYP relaxation in a fixed cell for the elastic constants, 5 runs (14 atoms, 2,304 k-points, spin-polarised): from 36 s (3 steps) to 3.7 min (5 steps) on 16 vCPUs, summing to 12 min."]}}